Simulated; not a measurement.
{"formula": "Sc5Mg2Rh2Ga", "space_group": "P4/mbm", "property": "plasma frequency and Fermi velocity", "method": {"name": "r²SCAN", "program": "The DFT code and BoltzTraP2 26.3.1", "known_error": "In our tests on 28 metals, its plasma frequencies missed the measured ones by 13% in the median and were mostly too high, most of all in the magnets Fe and FeSn, at 1.7 and 2.6 times the measured."}, "notes": ["BoltzTraP2 interpolated the bands from 2385 irreducible k-points. The sums over the Fermi surface are at 300 K, without spin–orbit coupling. The plasma frequency is Drude's, unscreened. All electrons are taken to have one mean free path λ, which isn't calculated. Correlations that make electrons heavier are left out."], "values": {"plasma_frequency_eV": 2.81, "rms_fermi_velocity_1e5_m_per_s": 2.75, "resistivity_times_mean_free_path_1e-16_ohm_m2": 19.7, "lowest_plasma_frequency_eV": 2.47, "highest_plasma_frequency_eV": 3.38, "resistivity_times_mean_free_path_along_best_axis_1e-16_ohm_m2": 16.6, "resistivity_times_mean_free_path_along_worst_axis_1e-16_ohm_m2": 21.6}, "structure": {"cell": {"a": 11.17, "c": 3.351}, "sites": [["Sc", "2c", 0, 0.5, 0.5], ["Sc", "8j", 0.0698, 0.2017, 0.5], ["Mg", "4g", 0.1761, 0.6761, 0], ["Rh", "4g", 0.3703, 0.8703, 0], ["Ga", "2a", 0, 0, 0]], "relaxed_in": "r²SCAN", "starting_structure": "a calculated one from the Alexandria database"}, "ground_state": {"method": "r²SCAN", "program": "dft", "energy_above_hull_meV_per_atom": 67, "magnetic_order": "none"}, "notes_on_the_results": {"notes": ["The plasma frequency is 2.47 eV in the ab plane and 3.38 along c, with a root mean square of 2.81. On their own k-mesh, these sums have 0.83 states per eV and atom at the Fermi level.", "The resistivity times λ is 21.6 × 10⁻¹⁶ Ω m² in the ab plane and 16.6 along c, with a harmonic mean of 19.7."]}, "run_times": {"this_property": ["r²SCAN single point with band energies, 13 runs (20 atoms, 108 k-points): from 13 s (bands at 30 k-points) to 3.0 min (bands at 795 k-points) on 16 vCPUs, summing to 16 min.", "BoltzTraP2, band interpolation and Boltzmann transport, 6 runs (20 atoms, 12 bands): from 4 s (30 irreducible k-points) to 66 s (2,385 irreducible k-points) on 4 vCPUs (Intel Xeon), summing to 1.8 min.", "Together these used 4.5 vCPU-hours."]}}